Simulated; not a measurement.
{"formula": "NiGe(BO3)2", "space_group": "R-3", "property": "effective masses", "method": {"name": "r²SCAN+U without spin–orbit coupling or phonons, as the bare bands' conductivity masses, averaged over each edge's carriers at 300 K", "program": "The DFT code and BoltzTraP2 26.3.1"}, "notes": ["A carrier's mass is the harmonic mean over directions.", "The distance to the next band is the least at one k-point, among the states within 0.1 eV of the edge.", "A density-of-states mass is that of one band with both spins which would hold as many carriers.", "The moments are held in their order, which a real crystal may have lost at 300 K. Another order, even of nearly the same energy, can halve or double a heavy mass.", "These masses can depend strongly on the U, and with the same U two codes differed by a quarter in one of our tests. Real carriers in such a crystal may hop as small polarons, which are left out.", "Coordinates of k are in the reciprocal axes of the conventional cell.", "The remaining notes are on the crystal's structure and ground state.", "In our tests on oxides of divalent Mn or Ni, the gap in r²SCAN with a U was mostly too narrow, by up to 1.8 eV.", "r²SCAN+U can choose the wrong magnetic order, or give one to a crystal that really has none."], "caution": "Some of these results are doubtful; see the notes after them.", "structure": {"cell": {"a": 4.568, "c": 14.249}, "sites": [["Ni", "3a", 0, 0, 0], ["Ge", "3b", 0, 0, 0.5], ["B", "6c", 0, 0, 0.2433], ["O", "18f", 0.0209, 0.3111, 0.2447]], "relaxed_in": "r²SCAN+U (U = 2.4 eV on Ni)", "starting_structure": "a calculated one from the Open Quantum Materials Database"}, "values": {"electron_mass_mₑ": 6.8, "electron_masses_by_direction_mₑ": {"in the ab plane": 7.2, "along c": 6.0}, "electron_density_of_states_mass_mₑ": 11, "effective_density_of_conduction_states_at_300_K_per_cm3": 9.7e+20, "conduction_bottom_at": "near k = (0.09, 0.24, 1.11)", "distance_to_the_next_conduction_band_of_its_spin_eV": 0.03, "distance_to_the_conduction_bottom_of_the_other_spin_eV": 0.56, "hole_mass_mₑ": 2.1, "hole_masses_by_direction_mₑ": {"in the ab plane": 1.6, "along c": 6.3}, "hole_density_of_states_mass_mₑ": 5.6, "effective_density_of_valence_states_at_300_K_per_cm3": 3.3e+20, "valence_top_at": "zone-boundary point k = (0, 0.5, 1)", "distance_to_the_next_valence_band_of_its_spin_eV": 0.16, "distance_to_the_valence_top_of_the_other_spin_eV": 0.13}, "ground_state": {"method": "r²SCAN+U", "program": "dft", "energy_above_hull_meV_per_atom": 0, "magnetic_order": "ferromagnetic", "kind_of_order_is_decided_in_this_method": false}, "notes_on_the_results": {"notes": ["The remaining notes are on the crystal's structure and ground state.", "The magnetic order is undecided, since the lowest states are too close to rank with confidence.", "The gap depends on the order: in r²SCAN+U and on the same k-points, another state, with opposed spins and no net moment, has a gap that is 0.15 eV wider."], "on_the_method": {"known_error": "We have no test on magnets or on bands as narrow as its electrons', whose masses depend strongly on the functional and the U, and whose real carriers often hop as small polarons."}}, "run_times": {"this_property": ["r²SCAN+U single point with band energies, 6 runs (10 atoms, 8×8×8 k-mesh, spin-polarised): from 6 s (bands at 1 k-point) to 19 s (bands at 320 k-points) on 16 vCPUs (AMD EPYC), summing to 71 s.", "BoltzTraP2, band interpolation and Boltzmann transport (10 atoms, 8 bands, 635 irreducible k-points): 20 s on 4 vCPUs (AMD EPYC).", "Together these used 20 vCPU-minutes."]}}